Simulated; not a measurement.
{"formula": "La2Rh2Ga3", "space_group": "C2/m", "property": "electric field gradients and quadrupole couplings", "method": {"name": "r²SCAN", "program": "dft", "known_error": "In our tests on 74 crystals, 83 quadrupole couplings of various elements lay typically 10% from the measured ones, and within 25% four times in five, though small ones can be far off."}, "notes": ["The gradients are for atoms at rest. Vzz is the tensor's principal value of largest size. A coupling is the size of eQVzz/h, for the isotope's tabulated quadrupole moment Q (Stone, IAEA, INDC(NDS)-0833, 2021). A site's number counts its element's sites in the structure's order."], "caution": "Some of these results are doubtful; see the notes after them.", "structure": {"cell": {"a": 10.422, "b": 4.182, "c": 7.344, "beta": 116.17}, "sites": [["La", "4i", 0.3586, 0, 0.234], ["Rh", "4i", 0.374, 0, 0.7901], ["Ga", "2a", 0, 0, 0], ["Ga", "4i", 0.1459, 0, 0.4402]], "relaxed_in": "r²SCAN", "starting_structure": "a calculated one from the Alexandria database"}, "values": {"sites": {"La": {"Vzz_1e21_V_per_m2": -12.7, "asymmetry": 0.69, "isotope": "139La", "quadrupole_coupling_size_MHz": 63.3, "highest_NQR_line_MHz": 12.9}, "Rh": {"Vzz_1e21_V_per_m2": 11.9, "asymmetry": 0.18}, "Ga1": {"Vzz_1e21_V_per_m2": 9.72, "asymmetry": 0.95, "Vzz_axis": "at 73° to its shortest bond (to Rh)", "isotope": "69Ga", "quadrupole_coupling_size_MHz": 40.2, "highest_NQR_line_MHz": 22.9}, "Ga2": {"Vzz_1e21_V_per_m2": 5.83, "asymmetry": 0.51, "Vzz_axis": "at 67° to its shortest bond (to Rh)", "isotope": "69Ga", "quadrupole_coupling_size_MHz": 24.1, "highest_NQR_line_MHz": 12.6}}}, "ground_state": {"method": "r²SCAN", "program": "dft", "energy_above_hull_meV_per_atom": 61, "magnetic_order": "none"}, "notes_on_the_results": {"notes": ["By Löwdin's projections, Ga1's p orbital along the axis of Vzz holds 0.65 electrons, and the two across it 0.82 each on average; Ga2's p orbital along the axis of Vzz holds 0.67 electrons, and the two across it 0.73 each on average. These counts move charge from anions to cations, so they compare only between sites with like neighbours, and to about 0.03 electron. In our tests an imbalance of under 0.2 electron followed the gradient poorly.", "At La and Rh, a coarser mesh of k-points may change the gradient by up to a quarter, or by 0.04 × 10²¹ V/m² where it is small.", "Where the asymmetry is near 1, Vzz's sign and axis say little."]}, "run_times": {"this_property": ["r²SCAN single point with electric field gradients, 2 runs (7 atoms): 18 s (1,323 k-points) and 35 s (2,800 k-points) on 16 vCPUs (AMD EPYC).", "r²SCAN single point (7 atoms, 672 k-points): 15 s on 16 vCPUs (AMD EPYC).", "Together these used 18 vCPU-minutes."]}}